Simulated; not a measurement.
{"formula": "Ge19P4Br4", "space_group": "P-43n", "property": "band gap under pressure", "method": {"name": "r²SCAN, from cells of slightly less and more volume with the shape and atoms relaxed, at 0 K", "program": "dft", "known_error": "In our tests of r²SCAN on nine mostly stiff crystals without moments, the gap's dE/d ln V was on average 1.0 eV from the measured one and its dE/dP 7 meV per GPa, though a soft crystal's error per GPa can be many times that."}, "notes": ["The remaining notes are on the crystal's structure and ground state.", "The gap in r²SCAN is typically 20 to 30% too narrow, by our tests."], "values": {"gap_slope_with_pressure_meV_per_GPa": 60.3, "gap_slope_with_log_volume_eV": -4.58, "least_direct_gap_slope_with_log_volume_eV": -4.68, "hydrostatic_bulk_modulus_GPa": 75.9}, "structure": {"cell": {"a": 10.456}, "sites": [["Ge", "6c", 0.25, 0.5, 0], ["Ge", "8e", 0.1851, 0.1851, 0.1851], ["Ge", "24i", 0.0015, 0.1185, 0.6929], ["P", "8e", 0.3158, 0.3158, 0.3158], ["Br", "2a", 0, 0, 0], ["Br", "6d", 0.25, 0, 0.5]], "relaxed_in": "r²SCAN", "starting_structure": "a calculated one from the Materials Project"}, "ground_state": {"method": "r²SCAN", "program": "dft", "energy_above_hull_meV_per_atom": 0, "band_gap_eV": 1.89, "magnetic_order": "none"}, "notes_on_the_results": {"notes": ["With 2% less and more volume (steps of 0.02 in ln V), and the shape and atoms relaxed, the pressure changes by +1.59 and −1.44 GPa, which is a bulk modulus of 75.9 GPa.", "The r²SCAN gap changes by +92 meV when squeezed and by −91 meV when stretched, so dE/d ln V is −4.58 eV and dE/dP is 60.3 meV per GPa.", "The least direct gap changes by +94 meV when squeezed and by −93 meV when stretched, so its dE/d ln V is −4.68 eV and its dE/dP is 61.6 meV per GPa."]}, "run_times": {"this_property": ["r²SCAN relaxation in a fixed cell, 3 runs (54 atoms, 32 k-points, 3 steps): 19 to 54 s each on 16 vCPUs, summing to 2.0 min.", "r²SCAN single point with band energies, 3 runs (54 atoms, 3×3×3 k-mesh, bands at 22 k-points): 32 to 91 s each on 16 vCPUs, summing to 3.5 min.", "Together these used 87 vCPU-minutes."]}}